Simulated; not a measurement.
{"property": "hyperfine couplings of a paramagnetic defect, as ESR and ENDOR would see them", "host": "monoclinic HfO₂", "formula": "HfO2", "defect": "Sn on a site of Hf next to an interstitial O", "symbol": "Sn_Hf–O_i", "charge": -1, "spin_S": "1/2", "method": "Every coupling is calculated by DFT, and not measured, in the plane-wave PAW program VASP 6.6.1 (a patched build), with the tensors as in Szász, Hornos, Marsman and Gali (Phys. Rev. B 88, 075202). Each is under its method's name: the screened hybrid HSE06; DD-PBE0, an unscreened hybrid with a share of 1/ε∞ = 0.22 of exact exchange (with ε∞ from r²SCAN in our DFT code); the meta-GGA r²SCAN; or the GGA PBEsol. With less exact exchange a trapped carrier tends to spread further. The cell has 144 sites, on r²SCAN's lattice from our DFT code, with the Γ point alone, a cutoff of 400 eV and the PAW files Hf_sv, O and Sn_d_GW. The starting structure and the spin came from an earlier search over sites, shapes and spins, in r²SCAN and HSE06 in our DFT code. HSE06 relaxed it at that spin, aiming at forces under 0.05 eV/Å. Each method was then made self-consistent at that one structure and spin, from HSE06's orbitals. The contact term includes VASP's perturbative term for the core's polarisation at O, which VASP finds with a GGA's potential in every method. It leaves out the frozen core's polarisation at Hf and Sn. No quadrupole coupling is given for Hf, as the field gradient there depends too much on the PAW file or on spin–orbit coupling. The calculation is scalar-relativistic, with no spin–orbit coupling, and so has no g shift and no orbital term. It has no vibrations either. Nuclear spins, moments and abundances are from EasySpin's table, after Stone (IAEA INDC(NDS)-0658 and 0650).", "lab_check": "For nuclei other than transition-metal guests' own, the method passed its check against 73 measured couplings of 45 centres: HSE06's median error in a coupling's size was 7%, with 65 within 30%. DD-PBE0's was 7%, r²SCAN's 10% and PBEsol's 19%. HSE06's median error in 16 measured quadrupole couplings' sizes was 8%, and 58 of 71 centres had the point group of their source's model. Signs weren't checked, and many of the measured values were read from abstracts or from others' tables. Another 8 measured centres have no finished calculation.", "known_error": "In tests in HSE06 on a few centres, the largest coupling of the atom with the most spin changed by up to 7% in a cell twice as large (5 centres, in SiC, AlN, Si₃N₄ and HfO₂), by up to 3% with a higher cutoff and finer grids (9 centres), and by under 1% when relaxed further (10). In the first two of those tests, weaker couplings changed by up to 11% and 6%. All of those were at the Γ point. For five more centres in smaller cells of InGaZnO₄, In₂O₃ and ZnO, three of them at a mean-value point, the higher cutoff and finer grids changed none by over 4%. In narrower gaps the spin reaches further, and the errors are larger: for Se⁺ in Si, in PBEsol, 512 sites on a mesh changed the nearest Si's coupling by about 20%, and a weaker one by over a factor of two. Each PAW file was tested on a few small radicals or free ions, against all-electron X2C in PySCF in the same functional, with the coupling's operator by our own code. Each isotope below has VASP's error in a for the worst test with s-like spin, and for the worst with pure p or d spin, whose a comes from polarisation alone, where there was such a test. Those errors are percentages of the all-electron HSE06 value, and a positive one lies on the side away from zero. With p or d spin, much of r²SCAN's and PBEsol's difference from HSE06 in a is this error in the core's treatment, so b and the atoms' spins compare the functionals more fairly. The field gradients weren't tested in that way. Quadrupole couplings of B, Zn, Ga, Ge and In may be somewhat off. Searching 61 defects again, with three times the random moves, found a lower state at 7 of their 183 stable charges (4%).", "definitions": "Couplings are for H = S·A·I, with the state's whole spin S, and include the sign of the isotope's magnetic moment. The isotropic part a is the contact term. The axial part b is half of the dipolar principal value of largest size, so an axial tensor has a + 2b along its axis and a − b across it. At g = 2, 28.0 MHz splits a line by 1 mT. Vzz is the electric field gradient's principal value of largest size, and η is |Vxx − Vyy|/|Vzz|. In the methods other than HSE06, b and Vzz are from the principal values whose axes lie nearest to HSE06's. An atom's spin is the net spin, in electrons, of all the space that is nearer to it than to any other atom, so a vacancy's is shared among its neighbours. The parts by angular momentum are those within its PAW sphere, which misses much of a diffuse orbital and can take in some of a neighbour's. Places are in Å from the defect's middle. They and the axes are in the Cartesian frame of the primitive cell below. A small v is a vacancy.", "notes": ["In the search this charge was never the lowest, at any Fermi level in the gap, so it would be seen only out of equilibrium, as after light or irradiation."], "structure_in_HSE06": {"in_words": "One Sn lies on a 7-fold site of Hf, with 7 O at 2.03 to 2.29 Å. One O lies between the sites, with 5 O at 2.04 to 2.63 Å and 3 Hf at 2.10 to 2.34 Å. Those two atoms are 3.62 Å apart.", "atoms_as_element_x_y_z_spin": ["Sn -0.21 -0.11 -1.79 0.00", "O 0.21 0.11 1.79 0.60", "O 1.44 -1.23 -1.40 0.00", "O -0.07 1.68 3.05 0.38", "O 1.02 1.26 -2.71 0.00", "O 0.75 0.95 -0.29 0.01", "O -0.90 -1.55 -3.14 0.00", "Hf -1.04 -0.17 3.47 -0.02", "O -1.77 0.92 -0.77 0.00", "Hf -0.59 1.95 0.93 -0.01", "O -1.39 0.95 -3.41 0.00", "O -1.30 -1.67 -0.52 0.00", "Hf 2.06 -0.46 0.48 0.00", "O 1.09 -2.14 1.13 0.03", "O 0.60 -1.34 3.89 0.00", "O -2.28 0.94 1.85 0.00", "O -1.80 -1.64 2.09 0.00", "O 2.89 0.97 1.86 0.00"]}, "spin_on_all_atoms_by_element": {"HSE06": {"Hf": -0.04, "O": 1.04, "Sn": 0.0}, "DD-PBE0": {"Hf": -0.04, "O": 1.04, "Sn": 0.0}, "r²SCAN": {"Hf": -0.04, "O": 1.03, "Sn": 0.0}, "PBEsol": {"Hf": -0.02, "O": 1.02, "Sn": 0.0}}, "isotopes": {"¹⁷O": {"I": "5/2", "γ/2π_MHz/T": -5.774, "Q_barn": -0.0256, "natural_abundance_percent": 0.038, "tests_on_radicals": {"with s-like spin": {"all_electron_a_in_HSE06_MHz": -275, "VASP's_error_percent": {"HSE06": 3, "r²SCAN": 15, "PBEsol": 6}}, "with pure p spin": {"all_electron_a_in_HSE06_MHz": -58.8, "VASP's_error_percent": {"HSE06": 5, "r²SCAN": 69, "PBEsol": 19}}, "VASP's_error_in_b_in_HSE06_percent": 2}}, "¹¹⁹Sn": {"I": "1/2", "γ/2π_MHz/T": -15.966, "natural_abundance_percent": 8.59, "tests_on_radicals": {"with s-like spin": {"all_electron_a_in_HSE06_MHz": -4108, "VASP's_error_percent": {"HSE06": -2, "r²SCAN": -3, "PBEsol": 4}}, "with pure p spin": {"all_electron_a_in_HSE06_MHz": -1134, "VASP's_error_percent": {"HSE06": -9, "r²SCAN": -22, "PBEsol": 8}}, "VASP's_error_in_b_in_HSE06_percent": 0}}, "¹⁷⁷Hf": {"I": "7/2", "γ/2π_MHz/T": 1.728, "Q_barn": 3.37, "natural_abundance_percent": 18.6, "tests_on_radicals": {"with pure d spin": "none", "with s-like spin": {"all_electron_a_in_HSE06_MHz": 511, "VASP's_error_percent": {"HSE06": 10, "r²SCAN": 10, "PBEsol": 12}}, "VASP's_error_in_b_in_HSE06_percent": -7}}}, "about_the_shells": "No symmetry was imposed on the runs. The approximate point group has those of the crystal's operations that keep the nearby atoms within 0.07 Å (0.2 Å in a flexible network, if its bonds match), and the main spins and their couplings within 15%, in HSE06 or on a mesh if one was run. Spins and tensors are averaged over it, since the supercell and its k-point often have less symmetry than the defect. Where they split like nuclei by more than that, the group found is too low. A shell is the nuclei of one element that lie about as far from the defect's middle and whose principal values match within about 5% of the largest, by symmetry or by chance. Its values are their mean, and its place, neighbours and axis are those of one of them. Only the defect's own atoms, those with the most spin and the most strongly coupled are given, and none that lies nearly as close to the defect's image in the next cell. The values are for one frozen structure, whose spin can be gathered on fewer atoms than ESR finds. A real centre that hops or tunnels between like distortions shows their average, and one on another of the host's sites may differ.", "approximate_point_group": "C1", "shells": [{"nucleus": "¹⁷O", "count": 1, "role": "the defect's own and the one with the most spin in HSE06", "place_Å": "0.21 0.11 1.79", "neighbours": "2 O at 2.04 to 2.31 Å and 3 Hf at 2.10 to 2.34 Å", "spin_on_each_atom": {"HSE06": 0.6, "DD-PBE0": 0.593, "r²SCAN": 0.573, "PBEsol": 0.528}, "spin_in_its_sphere_in_HSE06": {"s": 0.011, "p": 0.516}, "isotropic_a_MHz": {"HSE06": -55.5, "DD-PBE0": -52.3, "r²SCAN": -86.5, "PBEsol": -34.8}, "core's_part_of_a_in_HSE06_MHz": 84.9, "axial_b_MHz": {"HSE06": -97.5, "DD-PBE0": -96.5, "r²SCAN": -93.7, "PBEsol": -83.9}, "principal_values_in_HSE06_MHz": [-251, 42.5, 41.5], "axis_of_b_in_HSE06": "0.15 0.77 0.63", "quadrupole_coupling_eQVzz/h_MHz": {"HSE06": -8.83, "DD-PBE0": -8.71, "r²SCAN": -8.23, "PBEsol": -7.15}, "η_in_HSE06": 0.26}, {"nucleus": "¹¹⁹Sn", "count": 1, "role": "the defect's own", "place_Å": "-0.21 -0.11 -1.79", "from_the_nearest_atom_with_the_most_spin_Å": 3.62, "neighbours": "7 O at 2.03 to 2.29 Å", "spin_on_each_atom": {"HSE06": 0.0, "DD-PBE0": 0.0, "r²SCAN": 0.0, "PBEsol": 0.0}, "isotropic_a_MHz": {"HSE06": 1.66, "DD-PBE0": 0.93, "r²SCAN": 0.45, "PBEsol": -2.88}, "axial_b_MHz": {"HSE06": -0.51, "DD-PBE0": -0.52, "r²SCAN": -0.54, "PBEsol": -0.58}, "principal_values_in_HSE06_MHz": [2.2, 2.12, 0.64], "axis_of_b_in_HSE06": "0.19 0.13 0.97"}, {"nucleus": "¹⁷O", "count": 1, "place_Å": "-0.07 1.68 3.05", "from_the_nearest_atom_with_the_most_spin_Å": 2.04, "neighbours": "1 O at 2.04 Å and 3 Hf at 2.08 to 2.20 Å", "spin_on_each_atom": {"HSE06": 0.376, "DD-PBE0": 0.376, "r²SCAN": 0.374, "PBEsol": 0.372}, "spin_in_its_sphere_in_HSE06": {"s": 0.009, "p": 0.329}, "isotropic_a_MHz": {"HSE06": -53.2, "DD-PBE0": -50.4, "r²SCAN": -70.0, "PBEsol": -35.2}, "core's_part_of_a_in_HSE06_MHz": 55.3, "axial_b_MHz": {"HSE06": -63.8, "DD-PBE0": -63.7, "r²SCAN": -63.2, "PBEsol": -60.3}, "principal_values_in_HSE06_MHz": [-181, 10.9, 10.3], "axis_of_b_in_HSE06": "-0.30 0.76 0.57", "quadrupole_coupling_eQVzz/h_MHz": {"HSE06": -3.99, "DD-PBE0": -4.02, "r²SCAN": -3.94, "PBEsol": -3.83}, "η_in_HSE06": 0.38}, {"nucleus": "¹⁷⁷Hf", "count": 1, "place_Å": "-1.04 -0.17 3.47", "from_the_nearest_atom_with_the_most_spin_Å": 2.1, "neighbours": "8 O at 2.06 to 2.32 Å", "spin_on_each_atom": {"HSE06": -0.016, "DD-PBE0": -0.015, "r²SCAN": -0.014, "PBEsol": -0.011}, "spin_in_its_sphere_in_HSE06": {"s": -0.001, "p": -0.001, "d": -0.016}, "isotropic_a_MHz": {"HSE06": -26.6, "DD-PBE0": -25.8, "r²SCAN": -25.2, "PBEsol": -20.8}, "axial_b_MHz": {"HSE06": -0.59, "DD-PBE0": -0.58, "r²SCAN": -0.59, "PBEsol": -0.5}, "principal_values_in_HSE06_MHz": [-27.8, -26.3, -25.8], "axis_of_b_in_HSE06": "0.73 0.44 -0.52"}, {"nucleus": "¹⁷⁷Hf", "count": 1, "place_Å": "-0.59 1.95 0.93", "from_the_nearest_atom_with_the_most_spin_Å": 2.18, "neighbours": "8 O at 2.05 to 2.33 Å", "spin_on_each_atom": {"HSE06": -0.013, "DD-PBE0": -0.012, "r²SCAN": -0.011, "PBEsol": -0.009}, "spin_in_its_sphere_in_HSE06": {"s": -0.001, "p": -0.001, "d": -0.012}, "isotropic_a_MHz": {"HSE06": -21.2, "DD-PBE0": -20.5, "r²SCAN": -19.3, "PBEsol": -16.1}, "axial_b_MHz": {"HSE06": -0.67, "DD-PBE0": -0.65, "r²SCAN": -0.64, "PBEsol": -0.51}, "principal_values_in_HSE06_MHz": [-22.6, -21.0, -20.1], "axis_of_b_in_HSE06": "0.39 -0.41 0.82"}, {"nucleus": "¹⁷O", "count": 1, "place_Å": "1.09 -2.14 1.13", "from_the_nearest_atom_with_the_most_spin_Å": 2.5, "neighbours": "3 Hf at 2.04 to 2.14 Å", "spin_on_each_atom": {"HSE06": 0.034, "DD-PBE0": 0.035, "r²SCAN": 0.041, "PBEsol": 0.048}, "spin_in_its_sphere_in_HSE06": {"s": 0.001, "p": 0.03}, "isotropic_a_MHz": {"HSE06": -8.79, "DD-PBE0": -8.53, "r²SCAN": -10.9, "PBEsol": -6.89}, "core's_part_of_a_in_HSE06_MHz": 4.97, "axial_b_MHz": {"HSE06": -6.23, "DD-PBE0": -6.35, "r²SCAN": -7.3, "PBEsol": -7.92}, "principal_values_in_HSE06_MHz": [-21.3, -2.6, -2.52], "axis_of_b_in_HSE06": "-0.53 0.82 0.20", "quadrupole_coupling_eQVzz/h_MHz": {"HSE06": 1.06, "DD-PBE0": 1.01, "r²SCAN": 0.83, "PBEsol": 0.71}, "η_in_HSE06": 0.78}, {"nucleus": "¹⁷⁷Hf", "count": 1, "place_Å": "1.83 2.51 3.11", "from_the_nearest_atom_with_the_most_spin_Å": 3.19, "neighbours": "7 O at 2.04 to 2.25 Å", "spin_on_each_atom": {"HSE06": -0.006, "DD-PBE0": -0.006, "r²SCAN": -0.005, "PBEsol": -0.003}, "spin_in_its_sphere_in_HSE06": {"d": -0.006}, "isotropic_a_MHz": {"HSE06": -10.6, "DD-PBE0": -10.2, "r²SCAN": -11.0, "PBEsol": -9.49}, "axial_b_MHz": {"HSE06": -0.38, "DD-PBE0": -0.37, "r²SCAN": -0.38, "PBEsol": -0.32}, "principal_values_in_HSE06_MHz": [-11.3, -10.3, -10.1], "axis_of_b_in_HSE06": "0.78 0.63 -0.03"}, {"nucleus": "¹⁷O", "count": 1, "place_Å": "0.68 4.06 3.78", "from_the_nearest_atom_with_the_most_spin_Å": 4.45, "neighbours": "3 Hf at 2.04 to 2.10 Å", "spin_on_each_atom": {"HSE06": 0.016, "DD-PBE0": 0.017, "r²SCAN": 0.021, "PBEsol": 0.026}, "spin_in_its_sphere_in_HSE06": {"s": 0.001, "p": 0.014}, "isotropic_a_MHz": {"HSE06": -4.88, "DD-PBE0": -4.84, "r²SCAN": -6.37, "PBEsol": -4.7}, "core's_part_of_a_in_HSE06_MHz": 2.3, "axial_b_MHz": {"HSE06": -2.94, "DD-PBE0": -3.04, "r²SCAN": -3.68, "PBEsol": -4.29}, "principal_values_in_HSE06_MHz": [-10.8, -2.02, -1.87], "axis_of_b_in_HSE06": "0.47 0.88 0.05", "quadrupole_coupling_eQVzz/h_MHz": {"HSE06": -0.84, "DD-PBE0": -0.8, "r²SCAN": -0.67, "PBEsol": -0.58}, "η_in_HSE06": 0.84}], "agreement_between_methods": {"about": "Each is against HSE06. The overlap is 1 − Σ|s − s′|/Σ(|s| + |s′|) over all atoms, and is 1 where their spins are the same. The counts and the mean are over the shells above that have a principal value of 5 MHz or more in HSE06, and the mean is of the changes' sizes, in the principal value whose axis lies nearest to that of HSE06's largest. DD-PBE0 has nearly HSE06's share of exact exchange in this host, so their agreement is little test.", "DD-PBE0": {"overlap_of_the_atoms'_spins": 0.99, "shells_with_the_same_sign_of_a": "7 of 7", "same_strongest_shell": true, "mean_change_in_the_largest_principal_value_percent": 2}, "r²SCAN": {"overlap_of_the_atoms'_spins": 0.97, "shells_with_the_same_sign_of_a": "7 of 7", "same_strongest_shell": true, "mean_change_in_the_largest_principal_value_percent": 12}, "PBEsol": {"overlap_of_the_atoms'_spins": 0.93, "shells_with_the_same_sign_of_a": "7 of 7", "same_strongest_shell": true, "mean_change_in_the_largest_principal_value_percent": 17}}, "host_crystal": {"space_group": "P2_1/c", "primitive_cell_Å": ["5.1136 0.0000 -0.0068", "0.0000 5.1816 0.0000", "-0.8647 0.0000 5.2237"], "supercell_matrix": [[-1, 2, -1], [1, 2, 1], [2, -1, -1]], "nearest_image_Å": 12.4}, "run_times": ["a rough start in PBEsol or PBEsol+U, an HSE06 relaxation, and the couplings in HSE06 and then in the three other methods, in VASP (145 atoms): 9,835 s on 16 vCPUs (Intel Xeon)."]}